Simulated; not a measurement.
{"formula": "H2S", "space_group": "Pbcm", "property": "phonon spectrum", "method": {"name": "harmonic phonons by finite displacements in r²SCAN+rVV10", "program": "The DFT code for the forces and phonopy 4.13 for the interpolation, with our own scripts for the force constants and sums", "known_error": "In our tests of r²SCAN on insulators without moments, the highest optical frequency at Γ, without any longitudinal shift, was typically 1.3% from the measured one (91 crystals) and the entropy at 298 K 1.2% (62), with nine in ten within about 6 and 4%, but one soft polar mode was 30% too low."}, "notes": ["The force constants are from frozen waves at 8 distinct wavevectors, on a superlattice that is at least 8 Å across.", "The LO–TO splitting is from Born charges and ε∞ found by perturbation theory with r²SCAN.", "The optical frequencies at Γ are without the shift of the longitudinal modes.", "The sums over the modes are given whether or not the crystal survives to each temperature, and leave out anharmonicity and thermal expansion.", "The low modes, which move whole molecules or free atoms against one another, weren't tested against measurement.", "An instability between the calculated wavevectors could be missed, as could a weak one to a uniform strain.", "The Debye temperature is that of a Debye spectrum with the same mean frequency, and can lie far from the usual one, which rests on the sound waves.", "The dispersion's lines are in the reciprocal axes of the conventional cell, and run from Γ up to the wave that doubles the primitive cell. A point with * is interpolated, which is least sure for the lowest branches, and can make a real mode imaginary. At ζ = 0 the longitudinal modes have their shift for that direction. On a superlattice under 10 Å across, a low mode with * can be off by half or more, as one was in our test of HfVGe.", "Wavevectors q are in the reciprocal axes of the conventional cell.", "The remaining notes are on the crystal's structure and ground state.", "In a crystal of molecules, the gap in r²SCAN+rVV10 was typically 35 to 45% narrower than by G₀W₀ in our tests."], "caution": "Some of these results are doubtful; see the notes after them.", "structure": {"cell": {"a": 4.008, "b": 12.934, "c": 6.495}, "sites": [["H", "4d", 0.1852, 0.2209, 0.25], ["H", "4d", 0.2025, 0.0677, 0.25], ["H", "8e", 0.3177, 0.6237, 0.598], ["S", "4d", 0.0363, 0.6416, 0.25], ["S", "4d", 0.4591, 0.3953, 0.25]], "relaxed_in": "r²SCAN+rVV10", "starting_structure": "a calculated one from the Materials Project"}, "values": {"has_imaginary_modes": null, "highest_frequency_cm-1": 2575, "optical_frequencies_at_gamma_cm-1": [22, 24, 32, 40, 53, 56, 65, 77, 84, 93, 94, 94, 101, 117, 122, 124, 126, 127, 129, 130, 133, 243, 244, 247, 251, 255, 274, 276, 281, 290, 305, 322, 334, 356, 366, 367, 371, 384, 386, 389, 398, 412, 510, 519, 606, 1166, 1173, 1182, 1197, 1208, 1210, 1218, 1223, 2501, 2502, 2515, 2526, 2530, 2530, 2530, 2530, 2535, 2535, 2546, 2549, 2558, 2562, 2566, 2568], "highest_longitudinal_frequency_at_gamma_cm-1": 2572, "frequencies_at_zone_boundary_cm-1": {"q = (0, 1/2, 0)": [11, 11, 29, 29, 35, 35, 48, 48, 56, 56, 74, 74, 86, 86, 102, 102, 124, 124, 126, 126, 130, 130, 134, 134, 244, 244, 248, 248, 264, 264, 288, 288, 296, 296, 334, 334, 348, 348, 380, 380, 389, 389, 402, 402, 436, 436, 580, 580, 1168, 1168, 1191, 1191, 1209, 1209, 1221, 1221, 2501, 2501, 2529, 2529, 2530, 2530, 2530, 2530, 2535, 2535, 2549, 2549, 2564, 2564, 2568, 2568], "q = (0, 0, 1/2)": [21, 21, 46, 46, 66, 66, 70, 70, 75, 75, 89, 89, 94, 94, 100, 100, 107, 107, 113, 113, 122, 122, 130, 130, 258, 258, 272, 272, 274, 274, 278, 278, 302, 302, 304, 304, 342, 342, 359, 359, 382, 382, 459, 459, 473, 473, 526, 526, 1185, 1185, 1190, 1190, 1198, 1198, 1210, 1210, 2505, 2505, 2506, 2506, 2528, 2528, 2533, 2533, 2552, 2552, 2553, 2553, 2561, 2561, 2567, 2567], "q = (0, 1/2, 1/2)": [47, 47, 47, 47, 60, 60, 60, 60, 76, 76, 76, 76, 101, 101, 101, 101, 108, 108, 108, 108, 129, 129, 129, 129, 263, 263, 263, 263, 278, 278, 278, 278, 303, 303, 303, 303, 349, 349, 349, 349, 413, 413, 413, 413, 510, 510, 510, 510, 1187, 1187, 1187, 1187, 1204, 1204, 1204, 1204, 2506, 2506, 2506, 2506, 2530, 2530, 2530, 2530, 2552, 2552, 2552, 2552, 2565, 2565, 2565, 2565], "q = (1/2, 0, 1/2)": [60, 60, 64, 64, 73, 73, 76, 76, 77, 77, 90, 90, 98, 98, 107, 107, 120, 120, 121, 121, 134, 134, 139, 139, 242, 242, 275, 275, 283, 283, 295, 295, 320, 320, 324, 324, 359, 359, 388, 388, 418, 418, 460, 460, 486, 486, 488, 488, 1165, 1165, 1168, 1168, 1175, 1175, 1179, 1179, 2506, 2506, 2506, 2506, 2527, 2527, 2530, 2530, 2545, 2545, 2555, 2555, 2568, 2568, 2569, 2569], "q = (1/2, 0, 0)": [61, 64, 65, 70, 71, 73, 73, 78, 84, 87, 91, 98, 99, 107, 107, 110, 110, 113, 115, 115, 125, 131, 136, 142, 225, 235, 236, 243, 244, 266, 294, 294, 305, 307, 357, 381, 383, 384, 386, 386, 389, 427, 444, 454, 470, 477, 482, 498, 1159, 1162, 1165, 1170, 1176, 1176, 1178, 1183, 2502, 2503, 2515, 2516, 2529, 2530, 2530, 2530, 2533, 2536, 2550, 2553, 2558, 2568, 2571, 2575], "q = (1/2, 1/2, 0)": [63, 63, 71, 71, 72, 72, 73, 73, 85, 85, 93, 93, 103, 103, 108, 108, 115, 115, 118, 118, 124, 124, 139, 139, 228, 228, 241, 241, 263, 263, 284, 284, 307, 307, 368, 368, 380, 380, 385, 385, 414, 414, 451, 451, 473, 473, 490, 490, 1160, 1160, 1167, 1167, 1176, 1176, 1180, 1180, 2502, 2502, 2516, 2516, 2529, 2529, 2530, 2530, 2533, 2533, 2553, 2553, 2562, 2562, 2573, 2573], "q = (1/2, 1/2, 1/2)": [64, 64, 64, 64, 70, 70, 70, 70, 85, 85, 85, 85, 103, 103, 103, 103, 121, 121, 121, 121, 136, 136, 136, 136, 260, 260, 260, 260, 281, 281, 281, 281, 334, 334, 334, 334, 360, 360, 360, 360, 447, 447, 447, 447, 486, 486, 486, 486, 1167, 1167, 1167, 1167, 1177, 1177, 1177, 1177, 2506, 2506, 2506, 2506, 2528, 2528, 2528, 2528, 2550, 2550, 2550, 2550, 2568, 2568, 2568, 2568]}, "dispersion_cm-1": {"(ζ, 0, 0)": {"ζ = 0": [0, 0, 0, 22, 24, 32, 40, 53, 56, 65, 77, 85, 93, 94, 94, 103, 117, 122, 124, 126, 127, 129, 130, 133, 243, 244, 247, 251, 255, 274, 276, 281, 290, 305, 322, 334, 356, 366, 367, 371, 384, 386, 390, 398, 412, 510, 519, 606, 1166, 1176, 1182, 1197, 1208, 1210, 1218, 1223, 2501, 2515, 2517, 2526, 2530, 2530, 2530, 2530, 2535, 2535, 2546, 2552, 2557, 2562, 2566, 2572], "ζ = 1/4*": [42, 47, 48, 50, 52, 55, 66, 68, 72, 78, 84, 87, 93, 101, 103, 111, 117, 120, 122, 122, 123, 127, 129, 133, 225, 235, 241, 245, 254, 259, 285, 289, 293, 313, 341, 352, 370, 371, 379, 386, 392, 395, 411, 430, 430, 502, 507, 563, 1160, 1170, 1173, 1179, 1191, 1198, 1200, 1204, 2507, 2508, 2512, 2518, 2529, 2530, 2530, 2530, 2533, 2535, 2550, 2551, 2562, 2564, 2569, 2572], "ζ = 1/2": [61, 64, 65, 70, 71, 73, 73, 78, 84, 87, 91, 98, 99, 107, 107, 110, 110, 113, 115, 115, 125, 131, 136, 142, 225, 235, 236, 243, 244, 266, 294, 294, 305, 307, 357, 381, 383, 384, 386, 386, 389, 427, 444, 454, 470, 477, 482, 498, 1159, 1162, 1165, 1170, 1176, 1176, 1178, 1183, 2502, 2503, 2515, 2516, 2529, 2530, 2530, 2530, 2533, 2536, 2550, 2553, 2558, 2568, 2571, 2575]}, "(0, ζ, 0)": {"ζ = 0": [0, 0, 0, 22, 24, 32, 40, 53, 56, 65, 77, 84, 93, 94, 96, 101, 117, 122, 124, 126, 127, 129, 133, 143, 243, 244, 247, 251, 255, 274, 281, 290, 296, 305, 322, 334, 356, 367, 371, 377, 384, 386, 389, 398, 412, 510, 519, 606, 1166, 1173, 1182, 1198, 1208, 1210, 1218, 1223, 2501, 2502, 2526, 2530, 2530, 2530, 2530, 2533, 2535, 2535, 2546, 2549, 2562, 2566, 2568, 2568], "ζ = 1/4*": [6, 15, 17, 25, 29, 38, 39, 45, 62, 65, 71, 79, 90, 90, 99, 101, 122, 124, 125, 125, 128, 128, 132, 141, 243, 245, 246, 250, 258, 271, 283, 291, 294, 302, 326, 337, 348, 359, 373, 381, 386, 392, 396, 402, 410, 474, 551, 599, 1166, 1171, 1185, 1196, 1208, 1209, 1219, 1222, 2501, 2501, 2527, 2530, 2530, 2530, 2530, 2531, 2535, 2535, 2547, 2549, 2562, 2565, 2568, 2568], "ζ = 1/2": [11, 11, 29, 29, 35, 35, 48, 48, 56, 56, 74, 74, 86, 86, 102, 102, 124, 124, 126, 126, 130, 130, 134, 134, 244, 244, 248, 248, 264, 264, 288, 288, 296, 296, 334, 334, 348, 348, 380, 380, 389, 389, 402, 402, 436, 436, 580, 580, 1168, 1168, 1191, 1191, 1209, 1209, 1221, 1221, 2501, 2501, 2529, 2529, 2530, 2530, 2530, 2530, 2535, 2535, 2549, 2549, 2564, 2564, 2568, 2568]}, "(0, 0, ζ)": {"ζ = 0": [0, 0, 0, 22, 24, 32, 40, 53, 56, 65, 77, 84, 93, 94, 94, 101, 117, 122, 124, 126, 127, 129, 130, 139, 243, 244, 251, 255, 259, 274, 276, 281, 290, 305, 322, 351, 356, 366, 367, 371, 384, 387, 389, 398, 413, 510, 519, 606, 1166, 1173, 1182, 1197, 1208, 1210, 1218, 1223, 2501, 2502, 2515, 2526, 2530, 2530, 2530, 2535, 2535, 2546, 2549, 2557, 2558, 2562, 2566, 2568], "ζ = 1/4*": [11, 25, 29, 45, 50, 53, 59, 60, 63, 70, 77, 84, 93, 93, 94, 99, 111, 117, 118, 124, 126, 127, 130, 134, 251, 254, 261, 262, 267, 273, 275, 275, 292, 303, 317, 330, 348, 356, 358, 367, 373, 387, 421, 426, 456, 496, 506, 584, 1171, 1178, 1186, 1201, 1201, 1203, 1212, 1219, 2502, 2502, 2511, 2516, 2527, 2530, 2531, 2534, 2547, 2548, 2551, 2557, 2558, 2562, 2566, 2568], "ζ = 1/2": [21, 21, 46, 46, 66, 66, 70, 70, 75, 75, 89, 89, 94, 94, 100, 100, 107, 107, 113, 113, 122, 122, 130, 130, 258, 258, 272, 272, 274, 274, 278, 278, 302, 302, 304, 304, 342, 342, 359, 359, 382, 382, 459, 459, 473, 473, 526, 526, 1185, 1185, 1190, 1190, 1198, 1198, 1210, 1210, 2505, 2505, 2506, 2506, 2528, 2528, 2533, 2533, 2552, 2552, 2553, 2553, 2561, 2561, 2567, 2567]}}, "density_of_states": {"bin_width_cm-1": 200, "percent_of_modes": [33, 23, 10, 0, 0, 9, 2, 0, 0, 0, 0, 0, 22]}, "mean_frequency_cm-1": 844, "mean_frequency_by_element_cm-1": {"H": 1188, "S": 156}, "debye_temperature_of_the_mean_frequency_K": 1619, "widest_gap_cm-1": 1278, "branch_groups": [{"branches": 24, "range_cm-1": [0, 143], "kinetic_energy_percent": {"S": 95}}, {"branches": 24, "range_cm-1": [222, 606], "kinetic_energy_percent": {"H": 98}}, {"branches": 8, "range_cm-1": [1159, 1223], "kinetic_energy_percent": {"H": 97}}, {"branches": 16, "range_cm-1": [2501, 2575], "kinetic_energy_percent": {"H": 97}}], "zero_point_energy_meV_per_atom": 157.0, "vibrational_free_energy_meV_per_atom": {"50 K": 156, "100 K": 154, "200 K": 141, "298 K": 123, "600 K": 38, "1000 K": -119}, "vibrational_entropy_J_per_K_mol_atoms": {"50 K": 3.0, "100 K": 7.8, "200 K": 15.4, "298 K": 21.0, "600 K": 32.5, "1000 K": 42.4}, "isochoric_heat_capacity_J_per_K_mol_atoms": {"50 K": 5.0, "100 K": 8.8, "200 K": 13.0, "298 K": 15.0, "600 K": 18.0, "1000 K": 20.6}, "isochoric_specific_heat_at_298_K_J_per_g_K": 1.32, "mean_on_site_force_constant_N_per_m": {"H": 141, "S": 294}, "rms_displacement_along_one_axis_at_298_K_Å": null, "rms_displacement_along_one_axis_at_0_K_Å": null, "rms_displacement_by_axis_at_298_K_Å": null}, "measured": ["Measured on H2S (phase not stated): Debye temperature 130 K (calorimetric, from low-temperature heat capacity)."], "ground_state": {"method": "r²SCAN+rVV10", "program": "dft", "energy_above_hull_meV_per_atom": 0, "magnetic_order": "none"}, "notes_on_the_results": {"notes": ["The mode of 11 cm⁻¹ at q = (0, 1/2, 0) is within the calculation's noise of zero, and so might be imaginary.", "The zone's boundary is listed only where a wave doubles the cell. The softest mode there has 94% of its kinetic energy on S, and moves the atoms mostly along c.", "A mode at Γ or on the zone's boundary is too soft, beside the calculation's noise, to be sure of its frequency or that it's real, so the displacements are unsettled and may be far off, and the sums at 50 to 200 K are less sure than the rest."]}, "run_times": {"this_property": ["r²SCAN+rVV10 single point (24 atoms, 48 k-points): 15 s on 4 vCPUs (Intel Xeon).", "r²SCAN+rVV10 single point, 91 runs: from 4 s (24 atoms, 48 k-points) to 24 s (48 atoms, 24 k-points) on 16 vCPUs, summing to 17 min.", "r²SCAN DFPT permittivity and Born charges with their ground state (24 atoms, 30 k-points, further k-points of its own for the field's response): 12 s on 16 vCPUs (Intel Xeon).", "phonopy, phonon spectrum and thermal properties from given force constants (24 atoms): 9 s on 4 vCPUs (Intel Xeon).", "phonopy, phonon density of states from given force constants (24 atoms): 2 s on 4 vCPUs (Intel Xeon).", "phonopy, phonon dispersion from given force constants (24 atoms): 2 s on 4 vCPUs (Intel Xeon).", "Together these used 4.7 vCPU-hours."]}}